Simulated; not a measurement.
{"property": "capture of carriers at a defect's level", "host": "diamond", "formula": "C", "space_group": "Fd-3m", "defect": "W on a site of C", "symbol": "W_C", "level": "(-1/-2)", "method": "Every value is calculated by DFT, and not measured, in our plane-wave PAW DFT code. Each is under its method's name: the screened hybrid HSE06; DD-r²SCAN, which is r²SCAN with a share of 1/ε∞ = 0.173 of unscreened exact exchange; the middle-range hybrid HISS; or plain r²SCAN, whose gap is too narrow. The cell has 216 sites, on r²SCAN's lattice, with a shifted 2×2×2 k-mesh and smooth cutoffs centred on 390 eV (HSE06, DD-r²SCAN, HISS and r²SCAN). Each charge's start came from a search of many sites, shapes and spins in r²SCAN and HSE06. HSE06 relaxed those starts. To find two states that a downhill path joins, one charge's structure is then given the other charge and relaxed. Each method relaxed both states at those spins, and followed each along the line through the minima, with closed shells kept unpolarised. Lower electronic states were searched for at both minima's structures, and not at the other points. The points take a looser SCF tolerance than the default, which moved a test's energy by under 0.2 meV. Where the carrier leaves its orbital on the defect, the difference of the two curves is extended as a straight line. Levels have Kumagai and Oba's correction (Phys. Rev. B 89, 195205), and count from that method's own band edges. Cross-sections follow Alkauskas, Yan and Van de Walle (Phys. Rev. B 90, 075202), on each method's anharmonic curves. All take HSE06's electron–phonon coupling with the bands within 26 meV of the edge, uncorrected for the cell's charge, and a point charge's Sommerfeld factor at HSE06's harmonic mean mass. That analysis is by our own code. There is no spin–orbit coupling, dispersion term, vibrational entropy or narrowing of the gap by vibrations.", "lab_check": {"result": "This kind missed most of the marks that were set before it was compared with measurements. Only its levels passed. The figures are HSE06's, mostly for Si, Ge and GaN, and no gate oxide or silicon nitride was checked.", "levels": "Passed in HSE06 and DD-r²SCAN, and missed in the other two. 55 of 57 were found, and missed by 0.13 eV on average (10% of the gap), and by up to 0.67. DD-r²SCAN's missed by 0.13, HISS's by 0.18 and r²SCAN's by 0.28. Differences within a host missed by 0.14 eV, which is 90% of their mean size, though those over 0.2 eV had the right sign in 93% of pairs. The only three in oxides (Ga₂O₃ and ZnO) were all about 0.4 eV too shallow (34 to 71% of their depth). HSE06's gaps of GaN and AlN are 8% too narrow, and the other hybrids' 5 to 16% too wide. Oxides' gaps may be further off.", "relaxation_energies": "Missed. 20 were too large by 0.17 eV on average (53% of the measured mean), as an offset and not a factor, and the other hybrids' were larger still. In GaN about 0.07 eV of that comes from how the measured ones are defined. Changes within a host were good to 28%, and those over 0.1 eV had the right sign in 96% of pairs. Ten phonon energies were 37% too low, largely as they leave out the ions beyond the cell.", "light": "Missed. All 16 energies were too low, by 0.45 eV on average (17%; DD-r²SCAN's missed by 12% and HISS's by 11%) and by up to 1.3 in ZnO, though changes over 0.2 eV within a host all had the right sign. Ten widths in GaN were within 11% on average, but their order was unreliable.", "cross_sections": "Missed badly. 30 of 44 got a value. The 16 that release under three times their relaxation energy were off by a median factor of 10, and by up to 10⁵. The other 14 were off by a median factor of about 6,000, and by up to 10¹⁰ or more, nearly all too low, as were all 7 at attractive centres.", "barriers": "Missed. The cross-sections' own had a value for only 11, which missed by 0.02 eV on average, or as much as their size. Of the 16 classical barriers on the curves, 8 were under 0.1 eV, and the rest were 0.12 to 2.3 eV. So a high barrier or a small cross-section here doesn't show that the real capture is slow."}, "known_error": "A random sample, of 69 levels of 25 defects, was repeated in HSE06 in a cell about twice as large, at one k-point. In gaps over 2 eV the levels moved by 0.3% of the gap on average, the relaxation energies by 1.5% of their mean and the barriers by 5% of theirs. In narrower gaps those were 1.3%, 7% and 27%, the last mostly in a few cases. Cross-sections typically moved under twofold, but at worst by over 10⁵ (in Ge). By the later, fuller set of those repeats, about one in nine distances between the minima, and one in seven Huang–Rhys factors, moved by 10% or more. Searching 26 crossings in all coordinates changed their barriers by about 20% of their mean, and lowered 5 by over 0.1 eV. In a small cell, VASP's HSE06 repeated 172 sums of the two relaxation energies to 0.3% of their mean in the wider gaps, and to 0.5% in the narrower. In one more it ended in another electronic state, and was 55% higher. A barrier that rests on an extended curve is rough. Searching 47 defects again, with three times the random moves, found a state that was over 0.1 eV lower at 5 of their 154 stable charges (3%), all in oxides.", "definitions": "Q is the mass-weighted distance along the straight line from the higher charge's minimum (x = 0) to the lower's (x = 1). A charge's relaxation energy is its energy at the other's structure above its own minimum. Its phonon energy is from the cell's curvature along Q about that minimum, and its Huang–Rhys factor counts the phonons in its relaxation. A barrier on the curves is the least classical energy at which the two states meet, with the carrier at its band's edge. Tunnelling or a crossing off the line can make a real activation energy far lower, and a repulsive centre's field adds to it. Marcus's is (released − λ)²/4λ, for the mean relaxation energy λ, where the two are within twofold. A capture is inverted if it releases more than the final charge's relaxation energy. Light's energies are vertical ones, between the level and that band's edge. They're given where they lie in the gap and both charges keep the carrier on the defect, and don't show that it glows. A width is at half height, for a Gaussian. It takes one vibration along the line for all those in the cell, and so is narrower than they would give wherever soft and stiff ones both take part. A cross-section is for direct capture by many phonons alone, into one final structure, and is the coefficient over √(3kT/m), with the density-of-states mass. It leaves out capture through excited or hydrogen-like states, other vibrations, Auger capture and light, so a real one can be far larger. The carrier is taken to be in its band, though many oxides trap holes by themselves. A host's atom between the sites, with an empty site beside it, has sometimes just swung aside by about 1 Å, with its bonds whole. A small v is a vacancy.", "notes_with_values_in_HSE06_unless_they_name_another_method": ["Some of these results are doubtful; see the notes after them."], "band_gap_eV": {"HSE06": 5.29, "DD-r²SCAN": 5.59, "HISS": 6.02, "r²SCAN": 4.36}, "level_above_valence_band_eV": {"HSE06": 3.28, "DD-r²SCAN": 3.4, "HISS": 3.59, "r²SCAN": 2.82}, "distance_between_the_minima_u½Å": {"HSE06": 1.6, "DD-r²SCAN": 1.66, "HISS": 1.71, "r²SCAN": 1.57}, "longest_move_of_an_atom_Å": {"HSE06": 0.11, "DD-r²SCAN": 0.11, "HISS": 0.12, "r²SCAN": 0.11}, "states": [{"charge": -1, "net_spin_μB": 1, "structure_in_HSE06": "One W lies about midway between a 4-fold site of C and a 4-fold site of C, both empty, with 12 C at 1.79 to 2.64 Å. One C lies 0.77 Å from a 4-fold site of C, with 2 C at 1.29 to 1.33 Å and 1 W at 1.79 Å. Those two atoms are 1.79 Å apart. Of the host's other atoms, these have drawn apart: C–C from 1.54 to 2.39 Å. Only an atom's twelve nearest neighbours are counted, and others may be as near as the last.", "relaxation_energy_eV": {"HSE06": 0.33, "DD-r²SCAN": 0.34, "HISS": 0.39, "r²SCAN": 0.29}, "phonon_energy_meV": {"HSE06": 34, "DD-r²SCAN": 33, "HISS": 35, "r²SCAN": 33}, "Huang_Rhys_factor": {"HSE06": 9.7, "DD-r²SCAN": 10.0, "HISS": 11.0, "r²SCAN": 8.9}}, {"charge": -2, "net_spin_μB": 0, "structure_in_HSE06": "One W lies about midway between a 4-fold site of C and a 4-fold site of C, both empty, with 12 C at 1.76 to 2.63 Å. One C lies 0.78 Å from a 4-fold site of C, with 2 C at 1.30 to 1.34 Å and 1 W at 1.76 Å. Those two atoms are 1.76 Å apart. Of the host's other atoms, these have drawn apart: C–C from 1.54 to 2.39 Å. Only an atom's twelve nearest neighbours are counted, and others may be as near as the last.", "relaxation_energy_eV": {"HSE06": 0.38, "DD-r²SCAN": 0.4, "HISS": 0.44, "r²SCAN": 0.35}, "phonon_energy_meV": {"HSE06": 35, "DD-r²SCAN": 35, "HISS": 35, "r²SCAN": 35}, "Huang_Rhys_factor": {"HSE06": 11.0, "DD-r²SCAN": 12.0, "HISS": 13.0, "r²SCAN": 10.0}}], "electron_capture": {"reaction": "W_C(-1) + e⁻ → W_C(-2)", "centre": "repulsive", "energy_released_eV": {"HSE06": 2.02, "DD-r²SCAN": 2.18, "HISS": 2.43, "r²SCAN": 1.54}, "barrier_rests_on_an_extended_curve_in": "HSE06, DD-r²SCAN and HISS", "Marcus's_barrier_eV": {"HSE06": 1.95, "DD-r²SCAN": 2.19, "HISS": 2.43, "r²SCAN": 1.16}, "emitted_light_eV": {"HSE06": 1.64, "DD-r²SCAN": 1.78, "HISS": 1.99, "r²SCAN": 1.19}, "its_width_at_0_K_eV": {"HSE06": 0.28, "DD-r²SCAN": 0.29, "HISS": 0.3, "r²SCAN": 0.26}, "absorbed_light_that_frees_the_carrier_eV": {"HSE06": 2.35, "DD-r²SCAN": 2.53, "HISS": 2.82, "r²SCAN": 1.84}, "doubts_on_the_cross_section": "In HSE06 the capture releases over three times its relaxation energy, where one vibration gives far too little, and other routes usually take over.", "direct_multiphonon_cross_section_at_300_K_cm²": {"HSE06": "under 1e-24", "DD-r²SCAN": "under 1e-24", "HISS": "under 1e-24", "r²SCAN": "under 1e-24"}, "in_HSE06": {"coupling_eV_per_u½Å": 0.03, "coupling_taken_at": "W_C(-2)", "Sommerfeld_factor_at_300_K": 0.00065}}, "hole_capture": {"reaction": "W_C(-2) + h⁺ → W_C(-1)", "centre": "attractive", "energy_released_eV": {"HSE06": 3.28, "DD-r²SCAN": 3.4, "HISS": 3.59, "r²SCAN": 2.82}, "barrier_rests_on_an_extended_curve_in": "HSE06, DD-r²SCAN, HISS and r²SCAN", "barrier_on_the_curves_eV": {"HSE06": "over 2.5", "DD-r²SCAN": "over 2.5", "HISS": "over 2.5", "r²SCAN": "over 2.5"}, "Marcus's_barrier_eV": {"HSE06": "over 2.5", "DD-r²SCAN": "over 2.5", "HISS": "over 2.5", "r²SCAN": "over 2.5"}, "emitted_light_eV": {"HSE06": 2.95, "DD-r²SCAN": 3.06, "HISS": 3.2, "r²SCAN": 2.52}, "its_width_at_0_K_eV": {"HSE06": 0.22, "DD-r²SCAN": 0.22, "HISS": 0.25, "r²SCAN": 0.2}, "absorbed_light_that_frees_the_carrier_eV": {"HSE06": 3.66, "DD-r²SCAN": 3.81, "HISS": 4.03, "r²SCAN": 3.16}, "doubts_on_the_cross_section": "In HSE06 the capture releases over three times its relaxation energy, where one vibration gives far too little, and other routes usually take over. An attractive centre often captures much faster through its hydrogen-like states.", "direct_multiphonon_cross_section_at_300_K_cm²": {"HSE06": "under 1e-24", "DD-r²SCAN": "under 1e-24", "HISS": "under 1e-24", "r²SCAN": "under 1e-24"}, "in_HSE06": {"coupling_eV_per_u½Å": 0.015, "coupling_taken_at": "W_C(-1)", "Sommerfeld_factor_at_300_K": 32.0}}, "agreement_between_methods": {"the_level_lies": {"in the gap's upper half": "HSE06, DD-r²SCAN, HISS and r²SCAN"}, "the_lower_barrier_on_the_curves_is": {"the electron's": "HSE06, DD-r²SCAN, HISS and r²SCAN"}, "the_electron's_capture_is": {"inverted": "HSE06, DD-r²SCAN, HISS and r²SCAN"}, "the_hole's_capture_is": {"inverted": "HSE06, DD-r²SCAN, HISS and r²SCAN"}, "range_of_λ_among_the_hybrids_as_percent_of_its_mean": 16}, "atoms_in_HSE06": {"orbital_that_takes_the_carrier": "By Löwdin's projections at x = 0.5 and one k-point, which can make like atoms differ, it has 28% on W1 (mostly d), 16% on C2 (mostly p), 13% on C1 (mostly p) and 8% on C6 (mostly p), and 3% on the half of the atoms that is furthest from the defect.", "bonds_and_near_distances_that_change_most_Å_from_-1_to_-2": ["C10–W1 2.504 → 2.627", "C8–W1 2.606 → 2.719", "C11–W1 2.862 → 2.770", "C12–W1 2.868 → 2.792", "C7–W1 2.182 → 2.112", "C9–W1 2.449 → 2.514"], "columns": "atom | place at x = 0, in Å from the defect's middle | move to x = 1, in Å | moments at x = 0 and 1, in μB", "nearest_atoms": ["C1 | 0.21 0.80 0.34 | 0.00 -0.04 0.02 | 0.13 0.00", "W1 | -0.21 -0.80 -0.34 | -0.04 0.05 -0.08 | 0.24 0.00", "C2 | 1.40 0.52 -0.10 | 0.01 -0.04 0.03 | 0.14 0.00", "C3 | -0.22 1.77 1.13 | 0.00 -0.02 0.01 | 0.02 0.00", "C4 | 0.08 -2.12 1.08 | 0.02 0.06 -0.02 | 0.01 0.00", "C5 | 1.01 -1.19 -1.89 | 0.01 -0.01 -0.01 | 0.04 0.00", "C6 | -1.80 -2.04 -0.95 | -0.01 -0.03 0.01 | 0.06 0.00", "C7 | -0.99 0.68 -1.74 | -0.02 0.01 -0.03 | 0.00 0.00", "C8 | 2.00 -0.30 0.94 | 0.03 0.01 0.04 | 0.05 0.00", "C9 | 0.93 -2.93 0.07 | 0.00 0.02 0.00 | 0.00 0.00", "C10 | 0.95 -1.12 1.85 | 0.03 0.00 0.01 | 0.03 0.00", "C11 | -1.80 -0.21 -2.65 | -0.01 0.00 -0.01 | 0.01 0.00", "C12 | -2.67 -1.12 -1.77 | 0.00 -0.01 0.01 | 0.00 0.00"]}, "curves_in_HSE06": {"columns": "x | Q in u½Å | the cell's energy in eV above its own minimum, of W_C(-1) | of W_C(-2). Brackets mark a point that the curve leaves out, as one charge's electrons are changing their state there or before it, and a dash one that wasn't obtained.", "points": ["-2.78 | -4.45 | 2.627 | (4.992)", "-2.01 | -3.22 | 1.387 | 3.281", "-1.29 | -2.07 | 0.592 | 1.953", "-0.63 | -1.01 | 0.144 | 1.004", "0.00 | 0.00 | 0.000 | 0.378", "0.25 | 0.40 | 0.022 | 0.213", "0.50 | 0.80 | 0.086 | 0.094", "0.75 | 1.20 | 0.190 | 0.023", "1.00 | 1.60 | 0.330 | 0.000", "1.61 | 2.57 | (0.775) | 0.138", "2.27 | 3.63 | (1.265) | 0.594", "2.96 | 4.74 | – | 1.391", "3.70 | 5.93 | – | 2.591"]}, "host_crystal": {"primitive_cell_Å": ["0.0000 1.7799 -1.7799", "-1.7799 -1.7799 0.0000", "0.0000 1.7799 1.7799"], "supercell_matrix": [[-3, 0, 3], [-3, 0, -3], [-3, -6, -3]], "nearest_image_Å": 10.7, "means_over_directions_in_r²SCAN": {"optical_permittivity": 5.78, "static_permittivity": 5.78}, "masses_of_one_band_and_valley_in_HSE06": {"electron": {"density_of_states": 0.48, "harmonic_mean": 0.37}, "hole": {"density_of_states": 0.61, "harmonic_mean": 0.33}}}, "notes_on_the_results": {"notes_with_values_in_HSE06_unless_they_name_another_method": ["This W_C(-1) lies 1.44 eV above the lowest that was found at that charge, and so is metastable. The level between the two charges' lowest states is at 4.72 eV from the valence band's edge."]}, "run_times": ["HSE06 relaxation and search for lower electronic states in our DFT code, 4 runs (216 atoms): 24 to 42 s each on one H100.", "HSE06 in our DFT code: both charges' relaxations, the points of both curves, and the searches for lower electronic states (216 atoms): 184 s on one H100.", "HSE06 relaxation of the perfect supercell, and band edges in the primitive cell, in our DFT code (216 atoms): 9 s on one H200.", "HSE06 electron–phonon couplings with the band edges in our DFT code (216 atoms): 117 s on one H100.", "DD-r²SCAN in our DFT code: both charges' relaxations, the points of both curves, and the searches for lower electronic states (216 atoms): 214 s on one H100.", "DD-r²SCAN relaxation of the perfect supercell, and band edges in the primitive cell, in our DFT code (216 atoms): 15 s on one H200.", "HISS in our DFT code: both charges' relaxations, the points of both curves, and the searches for lower electronic states (216 atoms): 236 s on one H100.", "HISS relaxation of the perfect supercell, and band edges in the primitive cell, in our DFT code (216 atoms): 27 s on one H200.", "r²SCAN in our DFT code: both charges' relaxations, the points of both curves, and the searches for lower electronic states (216 atoms): 1,024 s on 32 vCPUs (AMD EPYC 9755).", "r²SCAN relaxation of the perfect supercell, and band edges in the primitive cell, in our DFT code (216 atoms): 27 s on 32 vCPUs (Intel Xeon)."]}